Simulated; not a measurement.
{"fragment": "CO", "formula": "CO", "face": "TaSi₂(10-12)", "about": "Part of a network of reactions for the thermal atomic layer deposition of TaSi2 on itself. The slab was cut from the crystal at rev-vdW-DF2's lattice (a = 4.800, c = 6.586 Å), and is 7.6 Å thick, with its lowest 52% of atoms held and Si outermost. In rev-vdW-DF2 it had the lowest surface energy of 24 endings of 6 low-index faces that aren't polar, each in its smallest cell, at chemical potentials midway between those of the film's equilibria with its two neighbouring solids. In rev-vdW-DF2's tests of this slab with Cl, CO and an adatom, a finer k-mesh than the energies' moved an energy of adsorption by up to 0.009 eV (0.6%), a wider cell (where the site was the same) by 0.01 eV (0.7%), and more held layers by 0.06 eV (3.8%), where the percentages are of those energies' mean size.", "method": "Plane-wave PAW DFT. rev-vdW-DF2 made the structures and vibrations, from starts that learned potentials proposed, and r²SCAN+rVV10, optB88-vdW and RPBE are single points on those structures. optB88-vdW is close kin to rev-vdW-DF2, so their agreement shows little, and RPBE has no dispersion, so it binds large fragments too weakly. A star marks what is adsorbed. Each fragment is alone in its cell on a clean face, where a film that grows is crowded and rough. Energies are electronic, with no zero-point energy unless they say so. The slab is Ta27Si60, with its lowest 45 atoms held, in a cell of 1.53 nm² by 22.5 Å, with a dipole correction. Its k-mesh is 2×2 shifted for structures and 3×3 shifted for energies, which are extrapolated from a Gaussian smearing of 0.2 eV. Each energy had a search for lower electronic states. rev-vdW-DF2's also tested for a magnet, and the other methods have spin only where it found one. Free molecules and solids were relaxed in rev-vdW-DF2 too, in cells and meshes of their own, and each method has one cutoff for them and the slab. Atoms count as bonded within 1.22 times the sum of their covalent radii plus 0.1 Å, and hollows of different stacking aren't told apart. Wavenumbers are with the slab held still, so by the reduced mass the stretch of a bond to one of its atoms is too low, by up to about half where that atom is much the lighter.", "search": "The learned potential PET-MAD relaxed 40 starts, which were made by docking it at random sites. It then tried 16 changes to the lowest. Another learned potential relaxed 48 more starts. DFT relaxed 2 of the proposed structures.", "known_errors": ["Against 9 binding energies of H, O and small molecules on Ru, Rh and Ir, derived from measurements, the mean absolute error was 0.33 eV (29% of the mean size) in rev-vdW-DF2, 0.49 (43%) in r²SCAN+rVV10, 0.33 (29%) in optB88-vdW and 0.29 (25%) in RPBE. In rev-vdW-DF2, all of them were too strong. RPBE's error is mostly that of NH₃ and two alkanes, which it binds too weakly or not at all. In rev-vdW-DF2, 7 differences between them of over 0.2 eV (0.61 on average) were 25% off, and 100% had the right sign. So rev-vdW-DF2 missed our pass mark (0.2 eV and 25%, with differences under 50% off and 85% right in sign). Trends between faces are barely tested. No measured case had a halogen, a precursor or a large ligand, or was on Mo or a compound.", "A random 75 early fragments were searched again, about three times as hard and from another seed. In rev-vdW-DF2 that found a state over 0.1 eV lower (3% of a mean formation energy) in 6 of them, by at most 0.8 eV. The larger ones among them had had about 50 to 65 starts on PET-MAD, where later ones have 112."], "adsorption_energy_eV": {"reaction": "CO(g) → CO*", "rev-vdW-DF2": -1.42, "r²SCAN+rVV10": -1.49, "optB88-vdW": -1.38, "RPBE": -1.03, "range": "0.46 eV, 35% of their mean size (0.11 eV without RPBE)", "signs": "agree"}, "formation_energy_eV": {"reaction": "CH4(g) + H2O(g) → CO* + 3 H2(g)", "rev-vdW-DF2": 1.33, "r²SCAN+rVV10": 1.58, "optB88-vdW": 1.25, "RPBE": 1.68, "range": "0.43 eV, 29% of their mean size (0.33 eV without RPBE)", "signs": "agree"}, "desorption": {"about": "Whole, by detailed balance with an ideal gas, assuming that every collision sticks with no barrier, on 15 sites a nm². It may react sooner. The adsorbate's atoms vibrate harmonically on a rigid slab, with imaginary modes and those under 50 cm⁻¹ raised to that, which understates the entropy of what is loosely bound.", "°C": [200, 300, 400], "rev-vdW-DF2_zero_point_change_on_adsorbing_eV": 0.07, "free_energy_of_adsorption_at_10_Pa_eV": {"rev-vdW-DF2": [-0.28, -0.05, 0.18], "r²SCAN+rVV10": [-0.35, -0.12, 0.11], "optB88-vdW": [-0.24, -0.01, 0.22], "RPBE": [0.11, 0.34, 0.57]}, "log10_rate_constant_per_s": {"rev-vdW-DF2": [1.2, 3.7, 5.4], "r²SCAN+rVV10": [0.5, 3.1, 4.9], "optB88-vdW": [1.7, 4.1, 5.7], "RPBE": [5.4, 7.1, 8.4], "range": [4.9, 4.0, 3.5], "range_without_RPBE": [1.2, 1.0, 0.8]}}, "in_rev-vdW-DF2": {"bonded": "C to 1 Ta", "bonds_to_the_slab_Å": {"C1–Ta(s)": [2.12]}, "own_bonds_Å": {"C1–O2": 1.16}, "bader_charge_e": -0.38, "bader_charges_e": {"C1": 0.72, "O2": -1.1}, "work_function_eV": {"clean": 4.94, "with_it": 4.99}, "d_band_centre_of_the_bonded_atoms_when_clean_eV": 0.62, "largest_move_of_a_slab_atom_Å": 0.1, "wavenumbers_cm-1": "49 73 364 395 417 1947", "poses_and_their_eV_above_it_on_the_structures_mesh": [["C to 1 Ta", 0.0], ["C to 1 Ta", 0.07]], "structure_Å": "C1 0.00 0.00 1.41; O2 -0.06 0.12 2.56; Ta(s) 0.12 -0.26 -0.69"}, "run_times": ["a search for a fragment's poses with the learned potential PET-MAD (89 atoms): 212 s on 16 vCPUs (AMD EPYC).", "relaxations with a learned potential, and not DFT (89 atoms): 7 s on one shared H100.", "rev-vdW-DF2 relaxation of a slab, 3 runs (87 to 89 atoms): 36 to 281 s each on 16 vCPUs (AMD EPYC, Intel Xeon).", "rev-vdW-DF2 single point on a slab, with a search for lower electronic states, 3 runs (87 to 89 atoms): 24 to 279 s each on 16 vCPUs (AMD EPYC).", "r²SCAN+rVV10 single point on a slab, with a search for lower electronic states, 2 runs (87 to 89 atoms): 109 to 279 s each on 16 vCPUs (AMD EPYC, Intel Xeon).", "optB88-vdW single point on a slab, with a search for lower electronic states, 2 runs (87 to 89 atoms): 45 to 126 s each on 16 vCPUs (AMD EPYC, Intel Xeon).", "RPBE single point on a slab, with a search for lower electronic states, 2 runs (87 to 89 atoms): 39 to 164 s each on 16 vCPUs (AMD EPYC, Intel Xeon).", "rev-vdW-DF2 force constants of an adsorbate by finite differences in the DFT code (89 atoms): 675 s on 16 vCPUs (Intel Xeon)."]}